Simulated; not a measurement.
{"formula": "C8H6F3NO", "space_group": "P-1", "property": "band gap", "method": {"name": "HSE06, without phonons or spin–orbit coupling, but for the values that name the coupling", "program": "dft", "known_error": "In our tests on crystals of molecules or rare-gas atoms, HSE06's gap was 2 to 4.6 eV narrower than our G₀W₀'s and 3.8 narrower than one measured band gap, though 0.3 above one edge of absorption."}, "notes": ["Coordinates of k are in the reciprocal axes of the conventional cell."], "structure": {"cell": {"a": 4.924, "b": 7.002, "c": 11.015, "alpha": 101.98, "beta": 99.07, "gamma": 99.03}, "sites": [["C", "2i", 0.0214, 0.2887, 0.1054], ["C", "2i", 0.0528, 0.1303, 0.1753], ["C", "2i", 0.0864, 0.8363, 0.3086], ["C", "2i", 0.0997, 0.6888, 0.3891], ["C", "2i", 0.156, 0.1756, 0.7789], ["C", "2i", 0.172, 0.0284, 0.8452], ["C", "2i", 0.2962, 0.1402, 0.2629], ["C", "2i", 0.3128, -0.0066, 0.3291], ["H", "2i", 0.236, 0.5077, 0.0424], ["H", "2i", 0.3321, 0.2974, 0.7938], ["H", "2i", 0.3606, 0.0362, 0.9131], ["H", "2i", 0.4427, 0.3613, 0.1093], ["H", "2i", 0.4711, 0.2644, 0.2822], ["H", "2i", 0.5019, 0.0012, 0.3965], ["O", "2i", 0.2164, 0.6886, 0.9402], ["N", "2i", 0.2553, 0.4053, 0.096], ["F", "2i", 0.0534, 0.7652, 0.5058], ["F", "2i", 0.0935, 0.4795, 0.6597], ["F", "2i", 0.3527, 0.6367, 0.407]], "relaxed_in": "r²SCAN+rVV10", "starting_structure": "a measured one from the Crystallography Open Database"}, "values": {"band_gap_eV": 4.46, "gap_type": "direct", "valence_top_at": "zone-boundary point k = (0.5, 0, 0)", "conduction_bottom_at": "zone-boundary point k = (0.5, 0, 0)", "least_direct_gap_eV": 4.46, "band_gap_with_spin_orbit_eV": 4.46}, "ground_state": {"method": "r²SCAN+rVV10", "program": "dft", "energy_above_hull_meV_per_atom": 241, "band_gap_eV": 3.7, "magnetic_order": "none"}, "notes_on_the_results": {"notes": ["The valence bands are as high at the zone-boundary point k = (0.5, −0.5, 0), to within 0.01 eV.", "Spin–orbit coupling doesn't change the gap in r²SCAN on this structure, and so is taken not to change HSE06's.", "The remaining notes are on the crystal's structure and ground state.", "Its volume ends 8% smaller than in the measured structure from which it began. The calculation leaves out thermal and zero-point expansion."]}, "run_times": {"this_property": ["HSE06 single point with band energies (38 atoms, 20 k-points, bands at 6 k-points): 20 s on 16 vCPUs (AMD EPYC).", "r²SCAN single point, 2 runs (38 atoms): 6 s (30 k-points) and 16 s (120 k-points) on 16 vCPUs (AMD EPYC).", "r²SCAN single point with band energies, 3 runs (38 atoms, 30 k-points): from 12 s (bands at 45 k-points) to 18 s (bands at 131 k-points) on 16 vCPUs (AMD EPYC), summing to 43 s.", "r²SCAN+SOC single point with band energies (38 atoms, 30 k-points, with a search for the band edges over many further k-points): 19 s on 16 vCPUs (AMD EPYC).", "Together these used 28 vCPU-minutes.", "Of these, the runs added for a study of the band edges with spin–orbit coupling (methods run: r²SCAN, r²SCAN+SOC) used 22 vCPU-minutes.", "A calculation may also rest on runs that weren't added for it."]}}